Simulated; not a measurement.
{"formula": "Ba7Au2In2", "space_group": "Cmmm", "property": "relaxed structure and formation energy", "method": {"name": "r²SCAN", "program": "dft", "known_error": "On alloys and other crystals with few anions or none in our tests, it missed measured formation enthalpies by 0.05 eV per atom and volumes by 1.5% on average. Its competing phases and elements may have used any of our builds. Put on one zero, their energies agreed within 0.13 meV per atom in nine of ten, but about one magnetic run in fifty ended in another state."}, "notes": ["A learned potential took the relaxation's first steps, and DFT finished it. No distortion of lower symmetry was looked for, except any that an order of spins or orbitals brings, so the crystal may be unstable against one.", "The values with spin–orbit coupling rest on a further run, with no atom moved and the spins started along c. All the others leave it out.", "The hull is built from a list of measured and predicted phases of these elements, in the same method. Most of those were relaxed by a learned potential and then loosely by DFT, which in a few left the potential's cell as it was.", "In our tests the cohesive energies of 22 transition metals missed by 0.4 eV per atom on average, and a compound carries its elements' errors in proportion.", "The states at the Fermi level are averaged over about 0.1 eV.", "A label such as Ba1 counts that element's sites, in the structure's order.", "The formation energy is relative to bcc Ba, fcc Au and tetragonal In.", "Our list of phases has no other structure of this formula, so none was compared."], "caution": "Some of these results are doubtful; see the notes after them.", "structure": {"cell": {"a": 9.24, "b": 12.833, "c": 8.166}, "sites": [["Ba", "2a", 0, 0, 0], ["Ba", "4l", 0, 0.5, 0.2573], ["Ba", "8m", 0.25, 0.25, 0.2646], ["Au", "4i", 0, 0.2938, 0], ["In", "4h", 0.1551, 0, 0.5]], "relaxed_in": "r²SCAN", "before_relaxation": {"source": "a calculated one from the Alexandria database", "space_group": "Cmmm", "cell": {"a": 9.283, "b": 12.898, "c": 8.295}, "sites": [["Ba", "2a", 0, 0, 0], ["Ba", "4l", 0, 0.5, 0.2565], ["Ba", "8m", 0.25, 0.25, 0.2642], ["Au", "4i", 0, 0.2942, 0], ["In", "4h", 0.1587, 0, 0.5]]}}, "values": {"formation_energy_eV_per_atom": -0.454, "energy_above_hull_meV_per_atom": 86, "cohesive_energy_eV_per_atom": 2.81, "band_gap_eV": 0.0, "states_at_fermi_level_per_eV_per_atom": 1.02, "unenhanced_sommerfeld_coefficient_mJ_per_K2_per_mol_of_atoms": 2.41, "density_g_per_cm3": 5.44, "volume_Å3_per_atom": 44.01, "magnetic_order": "ferromagnetic", "kind_of_order_is_decided_in_this_method": false, "net_moment_μB_per_formula_unit": 0.41, "formation_energy_with_spin_orbit_eV_per_atom": -0.461, "band_gap_with_spin_orbit_eV": 0.0, "states_at_fermi_level_with_spin_orbit_per_eV_per_atom": 1.01, "dimensions_of_bonding": 3, "is_polar": false, "nearest_neighbours_Å": {"In–In": 2.87, "Ba–Au": 3.21}, "neighbours": {"Ba1": "2 Au at 3.77 Å (180° apart), 4 In at 4.33 Å and 8 Ba at 4.51 Å", "Ba2": "2 Au at 3.38 Å (103° apart), 2 In at 3.75 Å and 6 Ba (4 at 3.95, 1 at 3.96 and 1 at 4.20 Å)", "Ba3": "2 Au at 3.21 Å (95° apart), 2 In at 3.84 Å and 8 Ba at 3.84 to 4.62 Å", "Au": "7 Ba (4 at 3.21, 2 at 3.38 and 1 at 3.77 Å)", "In": "1 In at 2.87 Å and 8 Ba (2 at 3.75, 4 at 3.84 and 2 at 4.33 Å)"}, "lowest_mixture_of_other_formulas": [{"formula": "Ba28In11", "space_group": "Imm2", "share_of_atoms": 0.626, "formation_energy_eV_per_atom": -0.395, "structure_is_by_analogy": true}, {"formula": "BaAu", "space_group": "Pnma", "share_of_atoms": 0.364, "formation_energy_eV_per_atom": -0.789, "structure_is_from": "the Materials Project"}, {"formula": "BaIn", "space_group": "Cmcm", "share_of_atoms": 0.011, "formation_energy_eV_per_atom": -0.579, "structure_is_from": "the Materials Project"}], "energy_above_that_mixture_meV_per_atom": 86}, "notes_on_the_results": {"notes": ["The magnetic order is undecided, since no order with opposed spins was tried. DFT often gives a metal weak moments that the real one lacks, so this one's may not be real."]}, "run_times": {"relaxation_and_ground_state": ["The learned potential PET-MAD, first guess at the structure, which DFT may not use (11 atoms): 20 s on 4 vCPUs (AMD EPYC).", "r²SCAN single point, 4 runs (11 atoms): from 13 s (72 k-points, light settings) to 31 s (72 k-points, spin-polarised, light settings) on 4 vCPUs (AMD EPYC), summing to 99 s.", "r²SCAN relaxation, 3 runs (11 atoms): from 21 s (192 k-points, spin-polarised, 2 steps) to 40 s (105 k-points, spin-polarised, 6 steps) on 16 vCPUs (AMD EPYC), summing to 82 s.", "r²SCAN single point with band energies (11 atoms, 192 k-points, bands at 102 k-points, spin-polarised): 53 s on 16 vCPUs (AMD EPYC).", "r²SCAN single point with density of states (11 atoms, 48 k-points, 384-point k-mesh for the density of states, spin-polarised): 23 s on 16 vCPUs (AMD EPYC).", "r²SCAN+SOC single point with density of states (11 atoms, 48 k-points, 384-point k-mesh for the density of states): 93 s on 16 vCPUs (Intel Xeon).", "Together these used 75 vCPU-minutes."]}}